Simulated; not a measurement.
{"film": "fluorosilicate glass (SiOF) with 7% F", "guest": "Os", "method": "Plane-wave PAW DFT in our DFT code, at Γ, in fixed periodic cells with one added atom of the guest. Many starts were proposed by a learned potential, and r²SCAN found every structure here, with a cutoff of 330 eV, coarse grids and a held total spin. Energies are single points at those structures, with a free spin and the program's search for lower electronic states, in r²SCAN, r²SCAN+rVV10 and PBEsol at 570 eV, and in HSE06 and DD-PBE0 at 510 eV. (The cutoffs are smooth, and the program's warnings quote their upper ends, 10% higher.) Another method may prefer another site, spin or path than r²SCAN's. DD-PBE0 is PBE0 with 1/ε∞ of exact exchange, here 0.48. A full shell with a wide gap was tested for a magnetic state only in r²SCAN. There is no spin–orbit coupling, and no thermal or zero-point term. A cell's highest filled and lowest empty Kohn–Sham levels are given where they lie at the guest, shifted for its images, which can put them outside the gap.", "cells": "The film is modelled by 5 periodic cells, with no surface, which were chosen from 12 for a low energy and a wide gap. Each was built from chosen groups, with no dangling bond, by Wooten, Winer and Weaire's bond switching on our own rough springs, at a chosen 2.1 g/cm³, so its chemistry is assumed, and a deposited film has more defects. The learned potential PET-MAD-S 1.6 then relaxed each, with or without a brief anneal, and kept whichever of 50 or more local disturbances lowered it, and r²SCAN+rVV10 relaxed it to zero stress. This record uses 3 of them.", "check_against_measurements": "We found no measured energy of solution or charge level to check these against. Ten ions' bonds in silica, two silicate glasses and As₂Se₃ were a mean of 3.7% from those in X-ray absorption, and mostly too long, which missed our mark of 3%. The measured ions have compensating charges nearby, which these lack, and six are in a glass of another composition.", "known_errors": "Cells scatter by a median 0.14 eV, and in 10 trials another seed's first search moved the stablest energy by a mean of 0.15 eV (each about 6% of a typical one), and at worst by 0.65 eV. In cells four times as large, 9 energies at charge +1 moved by a mean of 0.02 eV (about 1%), 16 at +2 by 0.10 eV (2%), and 10 at higher charges by 0.25 eV (5%), and at worst by 0.53 eV. About a tenth of charged sites have a potential that is centred away from the guest, and can be further off. VASP's r²SCAN, at the same structures, differed from 21 energies of solution by a mean of 0.04 eV (1.5%). A search twice as hard found a site over 0.1 eV lower for 16 of 81 charges, and ended that much higher for 3. Real films have rarer and deeper sites, and other defects, than a few small cells do, and their density may differ.", "film_alone": {"atoms_in_a_cell": {"Si": 36, "F": 8, "O": 68}, "density_g_per_cm3": 2.2, "r²SCAN_permittivity_at_Γ_as_a_median_of_three_cells": {"static": 3.58, "optical": 2.07}, "gap_at_Γ_eV": {"r²SCAN": 6.57, "r²SCAN+rVV10": 6.45, "PBEsol": 5.86, "HSE06": 7.68, "DD-PBE0": 10.86}}, "definitions": "An energy of solution is that of moving one atom from its own crystal (hcp Os, relaxed in each semilocal method on a dense mesh), or from the vacuum, to the lowest site found in a cell. Any electrons go to or from the middle of that method's gap. A real contact sets another Fermi level, and each eV higher adds the charge × 1 eV, so a negative energy needn't mean that the metal dissolves. A charge is the whole cell's, and needn't be the guest's oxidation state. Its images are corrected by Kumagai and Oba's scheme. Charges from −1 to +3 were tried. A learned potential relaxed over 100 starts in a cell, in its voids and its bonds, and at each charge r²SCAN relaxed the lowest few and some others. The guest replaces no atom, so a slow reaction with the film could end lower. A charge has values only if r²SCAN leaves no loose electron, hole or spin in the film in at least half of the cells, though the film's own bonds may take up or give a pair of electrons. A level under 0 or over the gap lies in a band. Two of the film's atoms count as bonded up to 0.33 Å over their covalent radii's sum, unless both are Si, Ge, B or P and they share two or more N, O or C neighbours. A bond is listed as broken or made only if their distance also changes by over 0.5 Å, and a metal's contacts with metals, Si or Ge aren't listed.", "stablest_charge_at_mid-gap": {"r²SCAN": "0", "r²SCAN+rVV10": "0", "PBEsol": "0", "HSE06": "0", "DD-PBE0": "+1"}, "its_mean_energy_of_solution_eV": {"from_its_crystal": {"r²SCAN": 6.02, "r²SCAN+rVV10": 6.1, "PBEsol": 6.32}, "from_the_free_atom": {"r²SCAN": -2.06, "r²SCAN+rVV10": -2.46, "PBEsol": -3.14, "HSE06": -1.34, "DD-PBE0": -1.08}}, "references'_moments_μB": {"the_free_atom": 4.0}, "mean_charge_levels_over_the_valence_edge_eV": {"r²SCAN": {"+3/+2": -0.66, "+2/+1": 1.59, "+1/0": 2.41, "0/−1": 4.32}, "r²SCAN+rVV10": {"+3/+2": -0.62, "+2/+1": 1.62, "+1/0": 2.39, "0/−1": 4.31}, "PBEsol": {"+3/+2": -0.48, "+2/+1": 1.47, "+1/0": 1.57, "0/−1": 3.84}, "HSE06": {"+3/+2": 0.13, "+2/+1": 2.57, "+1/0": 3.49, "0/−1": 5.15}, "DD-PBE0": {"+3/+2": 1.82, "+2/+1": 4.67, "+1/0": 5.96, "0/−1": 7.19}}, "methods_agree_on": {"the_stablest_charge": false, "the_sign_from_its_crystal": true, "the_sign_from_the_free_atom": true}, "by_charge": {"−1": {"mean_from_its_crystal_eV": {"r²SCAN": 7.06, "r²SCAN+rVV10": 7.19, "PBEsol": 7.23}, "mean_from_the_free_atom_eV": {"r²SCAN": -1.02, "r²SCAN+rVV10": -1.37, "PBEsol": -2.23, "HSE06": -0.03, "DD-PBE0": 1.21}, "r²SCAN_lowest_sites": {"cell 1": {"from_its_crystal_eV": 7.39, "charge_correction_in_that_eV": 0.41, "film's_bonds_changed": {"broken": {"Si–O": 1, "Si–F": 1}}, "neighbours_Å": "F 1.92, O 2.04, Si 2.26, Si 2.31, F 2.49", "guest's_Bader_charge_e": -0.43, "cell's_moment_μB": 1.0, "guest's_Hirshfeld_moment_μB": 0.81, "highest_filled_level": {"over_the_film's_valence_edge_eV": 4.98, "share_on_the_guest": 0.63}, "lowest_empty_level": {"over_the_film's_valence_edge_eV": 5.99, "share_on_the_guest": 0.69}, "atoms_within_3.6_Å_of_the_guest_xyz": "F -0.67 -1.15 1.39; O 0.32 1.49 -1.36; Si 0.18 -1.74 -1.42; Si 2.27 0.40 -0.01; F -0.69 1.50 1.87; F -2.57 1.08 -0.82; O 2.92 -0.47 1.21; Si -0.21 2.98 -1.30; O -0.93 -1.74 -2.68; O -0.12 -3.25 -0.79; O 1.61 -2.00 -2.23; O 3.12 0.04 -1.37; O 2.88 1.93 0.27; O -0.92 3.39 0.11"}, "cell 2": {"from_its_crystal_eV": 7.07, "charge_correction_in_that_eV": 0.42, "film's_bonds_changed": {"broken": {"Si–O": 2}}, "neighbours_Å": "O 1.93, O 2.04, Si 2.27, Si 2.29", "guest's_Bader_charge_e": -0.5, "cell's_moment_μB": 1.0, "guest's_Hirshfeld_moment_μB": 0.8, "highest_filled_level": {"over_the_film's_valence_edge_eV": 4.66, "share_on_the_guest": 0.63}, "lowest_empty_level": {"over_the_film's_valence_edge_eV": 5.88, "share_on_the_guest": 0.68}, "atoms_within_3.6_Å_of_the_guest_xyz": "O 1.70 -0.05 -0.91; O -1.79 -0.80 0.59; Si 0.07 0.03 2.26; Si 0.58 2.20 0.25; O -0.82 -0.70 -2.86; O -1.24 -2.70 -1.07; Si -2.20 -2.29 0.21; O -0.28 -1.47 2.88; F 1.49 2.72 -1.00; O -0.96 1.14 2.91; O 1.54 2.56 1.54; F 1.42 0.32 3.08; O -0.57 3.36 0.28; Si 3.03 0.39 -1.67"}, "cell 3": {"from_its_crystal_eV": 6.72, "charge_correction_in_that_eV": 0.41, "film's_bonds_changed": {"broken": {"Si–O": 2}}, "neighbours_Å": "O 1.97, O 2.00, Si 2.25, Si 2.32", "guest's_Bader_charge_e": -0.5, "cell's_moment_μB": 1.0, "guest's_Hirshfeld_moment_μB": 0.74, "highest_filled_level": {"over_the_film's_valence_edge_eV": 4.73, "share_on_the_guest": 0.66}, "lowest_empty_level": {"over_the_film's_valence_edge_eV": 5.77, "share_on_the_guest": 0.63}, "atoms_within_3.6_Å_of_the_guest_xyz": "O -1.09 0.85 -1.40; O 0.67 -0.31 1.86; Si -0.64 -2.15 -0.15; Si 2.10 0.17 -0.98; O -1.53 2.30 1.07; Si 0.75 -1.87 2.21; O -0.33 -2.77 1.38; O 2.05 1.66 -1.69; O -2.29 -2.34 -0.39; Si -1.89 0.37 -2.70; O 0.28 3.30 -0.56; O 3.37 0.21 0.05; O 2.60 -0.81 -2.18; O -0.01 -3.31 -1.15"}}}, "0": {"mean_from_its_crystal_eV": {"r²SCAN": 6.02, "r²SCAN+rVV10": 6.1, "PBEsol": 6.32}, "mean_from_the_free_atom_eV": {"r²SCAN": -2.06, "r²SCAN+rVV10": -2.46, "PBEsol": -3.14, "HSE06": -1.34, "DD-PBE0": -0.55}, "r²SCAN_lowest_sites": {"cell 1": {"from_its_crystal_eV": 6.25, "film's_bonds_changed": {"broken": {"Si–O": 1, "Si–F": 1}}, "neighbours_Å": "F 1.87, O 1.92, Si 2.35, Si 2.38, F 2.46", "guest's_Bader_charge_e": 0.05, "cell's_moment_μB": 2.0, "guest's_Hirshfeld_moment_μB": 1.5, "highest_filled_level": {"over_the_film's_valence_edge_eV": 1.94, "share_on_the_guest": 0.59}, "lowest_empty_level": {"over_the_film's_valence_edge_eV": 3.96, "share_on_the_guest": 0.64}, "atoms_within_3.6_Å_of_the_guest_xyz": "F -0.42 -1.16 1.40; O 0.21 1.46 -1.22; Si 2.32 0.37 0.07; Si 0.12 -1.88 -1.46; F -0.69 1.47 1.85; F -2.55 0.94 -0.76; O 2.84 -0.54 1.29; Si -0.30 2.99 -1.24; O -0.98 -1.76 -2.65; O 3.07 -0.02 -1.32; O 1.58 -2.05 -2.17; O -0.20 -3.29 -0.73; O 2.87 1.89 0.33; O -0.99 3.39 0.17"}, "cell 2": {"from_its_crystal_eV": 6.1, "film's_bonds_changed": {"broken": {"Si–O": 2}}, "neighbours_Å": "O 1.88, O 1.94, Si 2.33, Si 2.38", "guest's_Bader_charge_e": -0.03, "cell's_moment_μB": 2.0, "guest's_Hirshfeld_moment_μB": 1.44, "highest_filled_level": {"over_the_film's_valence_edge_eV": 2.05, "share_on_the_guest": 0.57}, "lowest_empty_level": {"over_the_film's_valence_edge_eV": 3.88, "share_on_the_guest": 0.62}, "atoms_within_3.6_Å_of_the_guest_xyz": "O 1.76 0.13 -0.63; O -1.72 -0.80 0.39; Si 0.04 0.01 2.33; Si 0.51 2.31 0.16; O -0.81 -0.74 -2.86; O -1.00 1.16 2.80; Si -2.25 -2.31 0.11; O -0.34 -1.48 2.85; O 1.48 2.53 1.44; O -1.32 -2.79 -1.15; F 1.35 2.80 -1.12; F 1.39 0.32 3.10; Si 3.00 0.41 -1.65; O -0.69 3.38 0.24"}, "cell 3": {"from_its_crystal_eV": 5.72, "film's_bonds_changed": {"broken": {"Si–O": 2}}, "neighbours_Å": "O 1.89, O 1.92, Si 2.36, Si 2.37", "guest's_Bader_charge_e": -0.01, "cell's_moment_μB": 2.0, "guest's_Hirshfeld_moment_μB": 1.46, "highest_filled_level": {"over_the_film's_valence_edge_eV": 2.19, "share_on_the_guest": 0.54}, "lowest_empty_level": {"over_the_film's_valence_edge_eV": 3.94, "share_on_the_guest": 0.65}, "atoms_within_3.6_Å_of_the_guest_xyz": "O -1.08 0.58 -1.43; O 0.73 -0.40 1.73; Si -0.70 -2.25 -0.17; Si 2.12 0.13 -1.04; O -1.52 2.23 1.04; Si 0.80 -1.95 2.19; O -0.33 -2.77 1.34; O 2.03 1.59 -1.76; O 0.28 3.20 -0.59; O -2.32 -2.31 -0.44; O 3.36 0.16 0.02; Si -1.91 0.26 -2.79; O 2.53 -0.93 -2.19; O -0.05 -3.34 -1.20"}}}, "+1": {"mean_from_its_crystal_eV": {"r²SCAN": 6.9, "r²SCAN+rVV10": 6.93, "PBEsol": 7.68}, "mean_from_the_free_atom_eV": {"r²SCAN": -1.19, "r²SCAN+rVV10": -1.63, "PBEsol": -1.78, "HSE06": -0.98, "DD-PBE0": -1.08}, "r²SCAN_lowest_sites": {"cell 1": {"from_its_crystal_eV": 6.88, "charge_correction_in_that_eV": 0.4, "film's_bonds_changed": {"broken": {"Si–O": 1}}, "neighbours_Å": "O 1.84, O 2.12, Si 2.34", "guest's_Bader_charge_e": 0.59, "cell's_moment_μB": 3.0, "guest's_Hirshfeld_moment_μB": 2.44, "highest_filled_level": {"over_the_film's_valence_edge_eV": 0.79, "share_on_the_guest": 0.83}, "lowest_empty_level": {"over_the_film's_valence_edge_eV": 2.56, "share_on_the_guest": 0.68}, "atoms_within_3.6_Å_of_the_guest_xyz": "O 0.62 1.63 -0.57; O -0.72 -1.91 0.57; Si -1.64 -0.24 -1.65; F -1.42 1.52 1.81; O 1.44 -1.67 1.88; O 2.99 -0.51 0.18; O -2.73 -1.24 -0.93; Si 0.44 -2.82 1.41; Si -2.42 -2.09 0.39; O -1.06 -1.06 -2.91; Si 1.95 2.60 -0.64; O -2.32 1.14 -2.12; Si 2.94 -1.07 1.70"}, "cell 2": {"from_its_crystal_eV": 7.07, "charge_correction_in_that_eV": 0.41, "film's_bonds_changed": "none", "neighbours_Å": "O 2.01, O 2.03", "guest's_Bader_charge_e": 0.7, "cell's_moment_μB": 3.0, "guest's_Hirshfeld_moment_μB": 2.74, "highest_filled_level": {"over_the_film's_valence_edge_eV": 1.84, "share_on_the_guest": 0.84}, "lowest_empty_level": {"over_the_film's_valence_edge_eV": 3.23, "share_on_the_guest": 0.83}, "atoms_within_3.6_Å_of_the_guest_xyz": "O -0.22 -0.15 1.99; O -0.28 0.00 -2.01; Si -1.93 -0.38 2.13; O -2.42 -1.45 1.04; Si -0.89 1.48 -2.63; O -0.17 -2.67 -1.74; Si -0.21 -1.49 -2.84; O -0.02 2.65 -1.97; Si 0.99 -0.05 3.19; O -2.67 1.03 2.13"}, "cell 3": {"from_its_crystal_eV": 6.73, "charge_correction_in_that_eV": 0.43, "film's_bonds_changed": {"broken": {"Si–O": 1}}, "neighbours_Å": "O 1.84, O 2.14, Si 2.39", "guest's_Bader_charge_e": 0.58, "cell's_moment_μB": 3.0, "guest's_Hirshfeld_moment_μB": 2.43, "highest_filled_level": {"over_the_film's_valence_edge_eV": 0.58, "share_on_the_guest": 0.83}, "lowest_empty_level": {"over_the_film's_valence_edge_eV": 2.36, "share_on_the_guest": 0.76}, "atoms_within_3.6_Å_of_the_guest_xyz": "O 1.58 0.90 0.28; O -2.03 -0.59 -0.32; Si -0.18 0.72 -2.27; O 0.29 -2.74 0.46; Si -2.63 0.86 -0.99; O -1.73 1.21 -2.28; O -2.44 1.97 0.17; O 2.32 -1.58 1.53; Si 3.04 1.34 -0.31; Si 1.93 -2.70 0.45; O 0.84 1.88 -2.66; O -0.07 -0.45 -3.36; O 2.39 -2.23 -1.01; Si -3.02 -1.88 0.25"}}}, "+2": {"mean_from_its_crystal_eV": {"r²SCAN": 8.59, "r²SCAN+rVV10": 8.53, "PBEsol": 9.14}, "mean_from_the_free_atom_eV": {"r²SCAN": 0.5, "r²SCAN+rVV10": -0.03, "PBEsol": -0.32, "HSE06": 0.29, "DD-PBE0": -0.32}, "r²SCAN_lowest_sites": {"cell 1": {"from_its_crystal_eV": 8.44, "charge_correction_in_that_eV": 1.64, "film's_bonds_changed": "none", "neighbours_Å": "O 2.08, O 2.09, O 2.09, O 2.11", "guest's_Bader_charge_e": 1.2, "cell's_moment_μB": 2.0, "guest's_Hirshfeld_moment_μB": 1.76, "highest_filled_level": {"over_the_film's_valence_edge_eV": -0.2, "share_on_the_guest": 0.86}, "lowest_empty_level": {"over_the_film's_valence_edge_eV": 1.36, "share_on_the_guest": 0.8}, "atoms_within_3.6_Å_of_the_guest_xyz": "O 0.76 -1.31 1.42; O -1.45 -0.88 -1.22; O 1.44 1.01 1.13; O -0.66 1.41 -1.43; Si 1.67 -0.16 2.31; Si -1.55 0.35 -2.38; Si -0.43 3.02 -0.86; Si 2.31 2.19 0.24; O 1.12 3.08 -0.39; O 1.60 0.50 -2.92; O -1.45 3.06 0.35; O 3.05 1.34 -0.88; Si -2.47 -2.23 -1.10; Si 1.24 -2.98 1.49"}, "cell 2": {"from_its_crystal_eV": 8.83, "charge_correction_in_that_eV": 1.65, "film's_bonds_changed": "none", "neighbours_Å": "O 2.08, O 2.14, O 2.15, O 2.15", "guest's_Bader_charge_e": 1.23, "cell's_moment_μB": 2.0, "guest's_Hirshfeld_moment_μB": 1.78, "highest_filled_level": {"over_the_film's_valence_edge_eV": -0.02, "share_on_the_guest": 0.78}, "lowest_empty_level": {"over_the_film's_valence_edge_eV": 1.27, "share_on_the_guest": 0.83}, "atoms_within_3.6_Å_of_the_guest_xyz": "O 0.62 -0.75 -1.85; O 0.22 -1.65 1.34; O -0.64 0.57 1.97; O -0.14 1.54 -1.50; O 1.53 1.75 1.38; Si -0.71 -0.98 2.58; Si 0.24 0.57 -2.81; O 2.17 -2.09 -0.26; Si 0.26 1.93 2.37; Si 1.83 -2.19 1.30; Si 1.83 -1.94 -1.82; Si -0.79 3.10 -1.55; O 2.65 -1.09 2.13"}, "cell 3": {"from_its_crystal_eV": 8.49, "charge_correction_in_that_eV": 1.64, "film's_bonds_changed": "none", "neighbours_Å": "O 2.04, O 2.06, O 2.09, O 2.10", "guest's_Bader_charge_e": 1.2, "cell's_moment_μB": 2.0, "guest's_Hirshfeld_moment_μB": 1.75, "highest_filled_level": {"over_the_film's_valence_edge_eV": -0.21, "share_on_the_guest": 0.86}, "lowest_empty_level": {"over_the_film's_valence_edge_eV": 1.4, "share_on_the_guest": 0.82}, "atoms_within_3.6_Å_of_the_guest_xyz": "O -1.15 0.99 1.36; O 0.34 2.03 -0.14; O 1.47 -1.04 -1.05; O -0.38 -2.06 0.16; Si 1.14 -2.53 -0.31; Si -0.83 2.60 0.95; O 2.65 1.27 -1.19; O -1.95 -1.46 2.07; Si -2.34 0.10 2.20; Si 3.01 -0.29 -1.15; Si 1.79 2.59 -0.85; F 0.00 -0.27 -3.29; Si -1.74 -2.65 1.00; O 2.11 -2.66 0.95"}}}, "+3": {"mean_from_its_crystal_eV": {"r²SCAN": 12.53, "r²SCAN+rVV10": 12.38, "PBEsol": 12.55}, "mean_from_the_free_atom_eV": {"r²SCAN": 4.45, "r²SCAN+rVV10": 3.81, "PBEsol": 3.09, "HSE06": 4.0, "DD-PBE0": 3.29}, "r²SCAN_lowest_sites": {"cell 1": {"from_its_crystal_eV": 12.42, "charge_correction_in_that_eV": 3.87, "film's_bonds_changed": "none", "neighbours_Å": "O 2.02, O 2.09, O 2.13, O 2.15, O 2.16, O 2.17", "guest's_Bader_charge_e": 1.64, "cell's_moment_μB": 1.0, "guest's_Hirshfeld_moment_μB": 0.8, "highest_filled_level": {"over_the_film's_valence_edge_eV": -2.07, "share_on_the_guest": 0.7}, "lowest_empty_level": {"over_the_film's_valence_edge_eV": -0.69, "share_on_the_guest": 0.73}, "atoms_within_3.6_Å_of_the_guest_xyz": "O -0.39 1.27 -1.52; O 1.87 0.69 0.64; O -0.31 1.36 1.61; O -1.44 -1.52 -0.50; O 0.53 -0.97 -1.86; O -0.29 -1.40 1.64; Si 1.30 1.29 2.13; Si 0.44 0.46 -2.77; Si -0.46 -2.30 -1.66; Si -1.69 -2.13 1.05; Si -1.66 2.47 -1.67; O 1.33 0.06 3.16; Si 0.47 -1.31 3.15; Si -1.67 1.87 2.52"}, "cell 2": {"from_its_crystal_eV": 12.8, "charge_correction_in_that_eV": 3.84, "film's_bonds_changed": "none", "neighbours_Å": "O 2.02, O 2.10, O 2.12, F 2.16, O 2.30, O 2.47", "guest's_Bader_charge_e": 1.71, "cell's_moment_μB": 1.0, "guest's_Hirshfeld_moment_μB": 0.85, "highest_filled_level": {"over_the_film's_valence_edge_eV": -2.16, "share_on_the_guest": 0.71}, "lowest_empty_level": {"over_the_film's_valence_edge_eV": -0.93, "share_on_the_guest": 0.77}, "atoms_within_3.6_Å_of_the_guest_xyz": "O -0.63 -1.24 1.47; O 2.05 -0.18 0.41; O 0.46 -1.99 -0.55; F -0.78 1.86 0.78; O 1.33 1.44 -1.21; O -2.38 -0.09 -0.65; F -0.79 -0.42 -2.49; Si 2.56 0.30 -1.14; Si -0.18 -2.76 0.80; O 2.18 -0.90 -2.13; Si -2.26 0.18 -2.31; Si -0.99 -0.72 3.11; Si -1.99 1.89 1.94; Si 1.44 -2.34 -1.94; O -1.33 0.85 2.97; Si 3.10 -0.14 1.78"}, "cell 3": {"from_its_crystal_eV": 12.38, "charge_correction_in_that_eV": 3.85, "film's_bonds_changed": "none", "neighbours_Å": "O 2.07, O 2.12, O 2.12, O 2.13, O 2.14, O 2.17", "guest's_Bader_charge_e": 1.64, "cell's_moment_μB": 1.0, "guest's_Hirshfeld_moment_μB": 0.82, "highest_filled_level": {"over_the_film's_valence_edge_eV": -2.2, "share_on_the_guest": 0.72}, "lowest_empty_level": {"over_the_film's_valence_edge_eV": -0.66, "share_on_the_guest": 0.74}, "atoms_within_3.6_Å_of_the_guest_xyz": "O -1.22 -1.39 0.92; O 1.75 1.18 -0.17; O 1.57 -1.16 -0.83; O -0.34 -0.30 -2.08; O 0.61 0.75 1.91; O -1.80 0.96 0.74; Si -2.16 -0.29 1.81; Si 2.82 -0.14 -0.40; Si 1.61 1.98 1.32; Si 1.03 -1.27 -2.44; O -1.96 1.72 -1.70; Si -1.35 0.86 -2.92; Si -2.93 1.53 -0.43; Si 0.13 0.19 3.43; Si -1.41 -3.09 0.73; O -1.46 -0.05 3.22; O 0.85 3.32 1.06; O 3.40 -0.62 0.97"}}}}, "run_times": ["the guest's starting places, by geometry alone, 3 runs: 10 to 14 s each on 4 vCPUs (AMD EPYC 9755).", "relaxations with a learned potential, and not DFT, 30 runs (113 atoms): 4 to 23 s each on one shared H100.", "relaxations at each charge, in r²SCAN at the searches' cutoff, in our DFT code, 3 runs (113 atoms): 364 to 475 s each on one H100.", "single points in r²SCAN, then r²SCAN+rVV10, then PBEsol, with the search for lower states, in our DFT code, 18 runs (112 to 113 atoms): 63 to 993 s each on 8 vCPUs (AMD EPYC, AMD EPYC 9755).", "single points in HSE06, then DD-PBE0, with the search for lower states, in our DFT code, 3 runs (112 atoms): 13 to 17 s each on one H200.", "relaxations at each charge, in r²SCAN at the searches' cutoff, in our DFT code, 2 runs (113 atoms): 2,010 to 2,402 s each on 4 vCPUs (AMD EPYC 9755).", "single points in HSE06, then DD-PBE0, with the search for lower states, in our DFT code, 15 runs (113 atoms): 37 to 96 s each on one H100.", "relaxations of the film with the guest taken out, in r²SCAN at the searches' cutoff, in our DFT code, 3 runs (112 atoms): 532 to 924 s each on 4 vCPUs (AMD EPYC 9755).", "the free atom in r²SCAN, in our DFT code (1 atoms): 30 s on 8 vCPUs (AMD EPYC).", "the free atom in r²SCAN+rVV10, in our DFT code (1 atoms): 38 s on 8 vCPUs (AMD EPYC).", "the free atom in PBEsol, in our DFT code (1 atoms): 22 s on 8 vCPUs (AMD EPYC).", "the free atom in HSE06, in our DFT code (1 atoms): 49 s on 8 vCPUs (AMD EPYC).", "the free atom in DD-PBE0, in our DFT code (1 atoms): 127 s on 8 vCPUs (AMD EPYC 9755).", "the guest's own crystal, relaxed in r²SCAN, in our DFT code (2 atoms): 19 s on 8 vCPUs (AMD EPYC).", "the guest's own crystal, relaxed in r²SCAN+rVV10, in our DFT code (2 atoms): 22 s on 8 vCPUs (AMD EPYC).", "the guest's own crystal, relaxed in PBEsol, in our DFT code (2 atoms): 13 s on 8 vCPUs (AMD EPYC)."]}